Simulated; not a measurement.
{"formula": "K3Ca2PdO6", "space_group": "C2/m", "property": "electric field gradients and quadrupole couplings", "method": {"name": "r²SCAN", "program": "dft", "known_error": "In our tests on 74 crystals, none a known magnet or with a U, 83 quadrupole couplings lay typically 10% from the measured ones, but small ones can be far off, and in four salts with nearly degenerate d orbitals Fe's Mössbauer splittings were mostly 1.6 to 3 times too large."}, "notes": ["The gradients are for atoms at rest. Vzz is the tensor's principal value of largest size. A coupling is the size of eQVzz/h, for the isotope's tabulated quadrupole moment Q (Stone, IAEA, INDC(NDS)-0833, 2021). A site's number counts its element's sites in the structure's order.", "The gradients are those of the magnetic state, whose order, uneven filling of the orbitals or slight distortion can give a site a gradient or an asymmetry that the structure's symmetry forbids. Where it makes a site's atoms differ, the largest is given. An NQR line leaves out the hyperfine field of that order, which would split it.", "The remaining notes are on the crystal's structure and ground state.", "Without a U, r²SCAN can turn an insulating oxide or halide with moments into a metal.", "r²SCAN can give a metal moments that are too large, or that the real one lacks, and can choose the wrong order."], "caution": "Some of these results are doubtful; see the notes after them.", "structure": {"cell": {"a": 5.798, "b": 10.025, "c": 6.365, "beta": 107.82}, "sites": [["K", "2a", 0, 0, 0], ["K", "4g", 0, 0.3321, 0], ["Ca", "4h", 0, 0.1664, 0.5], ["Pd", "2d", 0, 0.5, 0.5], ["O", "4i", 0.2694, 0, 0.6878], ["O", "8j", 0.2092, 0.3534, 0.687]], "relaxed_in": "r²SCAN", "starting_structure": "a calculated one from the Alexandria database"}, "values": {"sites": {"K1": {"Vzz_1e21_V_per_m2": -6.32, "asymmetry": 0.23, "Vzz_axis": "at 35° to its shortest bond (to O)", "isotope": "39K", "quadrupole_coupling_size_MHz": 9.22, "highest_NQR_line_MHz": 4.65}, "K2": {"Vzz_1e21_V_per_m2": -5.28, "asymmetry": 0.09, "Vzz_axis": "at 31° to its shortest bond (to O)", "isotope": "39K", "quadrupole_coupling_size_MHz": 7.7, "highest_NQR_line_MHz": 3.86}, "Ca": {"Vzz_1e21_V_per_m2": 3.44, "asymmetry": 0.02, "isotope": "43Ca", "quadrupole_coupling_size_MHz": 3.4, "highest_NQR_line_MHz": 0.728}, "Pd": {"Vzz_1e21_V_per_m2": null}, "O1": {"Vzz_1e21_V_per_m2": 12.8, "asymmetry": 0.07, "isotope": "17O", "quadrupole_coupling_size_MHz": 7.93, "highest_NQR_line_MHz": 2.38}, "O2": {"Vzz_1e21_V_per_m2": 12.4, "asymmetry": 0.1, "isotope": "17O", "quadrupole_coupling_size_MHz": 7.7, "highest_NQR_line_MHz": 2.31}}}, "ground_state": {"method": "r²SCAN", "program": "dft", "energy_above_hull_meV_per_atom": 50, "magnetic_order": "ferromagnetic"}, "notes_on_the_results": {"notes": ["In 10²¹ V/m², Vzz comes out as +2.82 (asymmetry 0.41) at Pd. That isn't given as a value, since it's what is left of large parts that cancel, on which our codes have disagreed.", "At Ca, O1 and O2, a coarser mesh of k-points may change the gradient by up to a quarter, or by 0.04 × 10²¹ V/m² where it is small.", "The remaining notes are on the crystal's structure and ground state.", "The ground state's Fermi level lies about 0.2 eV below a gap of about 2.0 eV, with 1 hole between them for every 12 atoms."]}, "run_times": {"this_property": ["r²SCAN single point with electric field gradients, 2 runs (12 atoms, spin-polarised): 67 s (567 k-points) and 79 s (1,210 k-points) on 16 vCPUs (Intel Xeon)."]}}